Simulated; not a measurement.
{"formula": "CuAu2PS4", "space_group": "P1", "property": "lattice thermal conductivity", "of": {"temperature_K": 300}, "method": {"name": "the phonons' Boltzmann equation with three-phonon, four-phonon and isotope scattering, and wave-like tunnelling between branches, on forces from r²SCAN", "program": "The DFT code, phono3py 4.13 and FourPhonon 1.3, with our own scripts for the force constants", "known_error": "In our test of r²SCAN near 300 K on 7 crystals with such strongly damped phonons, it was typically a factor of 1.4 from the measured value, and mostly too low."}, "notes": ["The crystal is taken as perfectly ordered, and any mixing of its elements on one kind of site, as in a solid solution, would usually lower the conductivity, and greatly if their masses differ widely.", "The conductivity is a mean over directions, for the perfect lattice as it is at 0 K, whether or not that survives to this temperature.", "The force constants were fitted to the forces in 296 randomly displaced supercells, with Born charges found by perturbation theory with r²SCAN.", "The strongest bonds set the cubic forces' share, which says little of a loosely held atom.", "The carriers' medians are weighted by the heat that each mode carries, and that of the free path needn't be the product of the other two. These medians follow whichever modes still carry the heat, so more scattering can raise them.", "Branches are counted from the lowest at each wavevector.", "The phonons' mesh has 1,331 wavevectors, and a listed mode's share of the heat is that of all its equivalent wavevectors together. The modes nearest Γ also stand for the longer waves that the mesh misses, so their shares, and those of the lowest frequencies, depend on the mesh. The four-phonon rates are sampled at random, so the lifetime and share of a mode that is scattered mostly that way can be far off.", "Tunnelling between branches is in the conductivity, and is left out of the shares of the heat and of the medians.", "An element's sites are numbered in the order in which the structure lists them.", "Wavevectors q are in the reciprocal axes of the conventional cell.", "The values leave out spin–orbit coupling.", "The remaining notes are on the crystal's structure and ground state.", "r²SCAN puts Cu's and Ag's filled d levels too high, so such a compound's gap is typically 0.6 to 1.1 eV too narrow, and can close.", "With spin–orbit coupling a gap in r²SCAN is usually too narrow, so it needn't be nearer the real one than the gap without."], "caution": "Some of these results are doubtful; see the notes after them.", "values": {"conductivity_W_per_m_K": 0.68, "conductivity_by_axis_W_per_m_K": {"a": 0.63, "b": 0.74, "c": 0.59}, "principal_conductivities_W_per_m_K": [0.53, 0.58, 0.93], "isotopically_pure_conductivity_W_per_m_K": 0.68, "conductivity_in_100_nm_grains_W_per_m_K": 0.52, "conductivity_by_axis_within_one_100_nm_grain_W_per_m_K": {"a": 0.46, "b": 0.56, "c": 0.46}, "frequency_below_which_heat_is_carried_in_100_nm_grains_cm-1": {"50%": 25, "90%": 71}, "percent_of_heat_by_the_lowest_three_branches_in_100_nm_grains": 88, "lattice_thermal_diffusivity_mm2_per_s": 0.38, "isochoric_heat_capacity_MJ_per_m3_K": 1.81, "heat_carriers": {"median_free_path_nm": 30, "median_speed_km_per_s": 1.6, "median_lifetime_ps": 16, "percent_of_heat_capacity_that_carries_half_the_heat": 0.28}, "frequency_below_which_heat_is_carried_cm-1": {"50%": 20, "90%": 48}, "percent_of_heat_by_frequency_cm-1": {"0 to 10": 9, "10 to 20": 39, "20 to 30": 24, "30 to 40": 12, "40 to 50": 6, "50 to 60": 1, "60 to 70": 1, "70 to 80": 1, "80 to 90": 2, "90 to 100": 0, "over 100": 5}, "percent_of_heat_by_branch": {"1": 31, "2": 33, "3": 27, "4": 1, "5": 0, "6": 0, "7 to 24": 7}, "modes_that_carry_the_most_heat": [{"branch": 1, "at": "q = (1/11, 0, 0)", "equivalent_wavevectors": 2, "frequency_cm-1": 8, "speed_km_per_s": 1.6, "lifetime_ps": 120, "percent_of_heat": 3.6}, {"branch": 1, "at": "q = (0, 1/11, 0)", "equivalent_wavevectors": 2, "frequency_cm-1": 9, "speed_km_per_s": 1.6, "lifetime_ps": 90, "percent_of_heat": 2.7}, {"branch": 2, "at": "q = (0, 1/11, 0)", "equivalent_wavevectors": 2, "frequency_cm-1": 12, "speed_km_per_s": 2.0, "lifetime_ps": 46, "percent_of_heat": 2.4}, {"branch": 3, "at": "q = (0, 1/11, −1/11)", "equivalent_wavevectors": 2, "frequency_cm-1": 17, "speed_km_per_s": 2.7, "lifetime_ps": 25, "percent_of_heat": 2.2}, {"branch": 2, "at": "q = (1/11, 0, 0)", "equivalent_wavevectors": 2, "frequency_cm-1": 10, "speed_km_per_s": 1.6, "lifetime_ps": 70, "percent_of_heat": 2.2}, {"branch": 3, "at": "q = (1/11, 1/11, −1/11)", "equivalent_wavevectors": 2, "frequency_cm-1": 23, "speed_km_per_s": 3.1, "lifetime_ps": 19, "percent_of_heat": 2.1}, {"branch": 1, "at": "q = (1/11, −1/11, 0)", "equivalent_wavevectors": 2, "frequency_cm-1": 11, "speed_km_per_s": 1.5, "lifetime_ps": 80, "percent_of_heat": 2.1}, {"branch": 3, "at": "q = (1/11, 0, −1/11)", "equivalent_wavevectors": 2, "frequency_cm-1": 18, "speed_km_per_s": 2.6, "lifetime_ps": 24, "percent_of_heat": 2.1}], "heat_capacity_weighted_anharmonic_linewidth_percent_of_frequency": 7.1, "cubic_forces_at_classical_thermal_displacements_percent_of_harmonic": 20, "four_phonon_percent_of_heat_carrying_phonons_scattering": 23, "tunnelling_percent_of_conductivity": 17}, "structure": {"cell": {"a": 5.914, "b": 5.968, "c": 6.129, "alpha": 118.1, "beta": 116.71, "gamma": 90.58}, "sites": [["Cu", "1a", 0, 0, 0], ["Au", "1a", 0.4802, 0.6387, 0.9466], ["Au", "1a", 0.4966, 0.7229, 0.4809], ["P", "1a", 0.7648, 0.2374, 0.4895], ["S", "1a", 0.0365, 0.5904, 0.6863], ["S", "1a", 0.4127, 0.2654, 0.2027], ["S", "1a", 0.697, 0.1824, 0.7728], ["S", "1a", 0.9074, 0.936, 0.291]], "relaxed_in": "r²SCAN", "starting_structure": "a calculated one from the Alexandria database"}, "ground_state": {"method": "r²SCAN", "program": "dft", "energy_above_hull_meV_per_atom": 57, "magnetic_order": "none"}, "notes_on_the_results": {"notes": ["The direction of the lowest principal value lies 37° from a.", "The conductivity would be 30% higher without four-phonon scattering, and 1% lower in the relaxation-time approximation.", "Our own correction for the longest sound waves, which phono3py's mesh samples poorly, gives 15% of the conductivity.", "The grains' walls are taken to scatter every phonon. The conductivity in grains includes 0.11 W/(m K) of tunnelling, which was calculated again with the walls' scattering added to the modes' widths. The values by axis within one grain include tunnelling.", "Tunnelling isn't calculated again for the mean values without four-phonon scattering and with one isotope of each element, but is held at 0.11 W/(m K).", "By the fitted force constants, the lowest optical mode at Γ is 50 cm⁻¹, with 65% of its kinetic energy on Au (55% on Au1 and 10% on Au2), 20% on Cu and 13% on S; and the lowest mode of the waves that double the cell, at q = (1/2, 0, 1/2), is 28 cm⁻¹, with 82% of its kinetic energy on Au (59% on Au1 and 23% on Au2) and 12% on S. Under 40 cm⁻¹ the fit can be off by tens of cm⁻¹, and can hide a weak instability. A mode can be low because its atoms are heavy, so these shares needn't show which atom is held most loosely.", "At 300 K its phonons are strongly damped. Heat then also shifts their frequencies, which is left out, and can change the value by a third or more.", "A separate calculation of its harmonic spectrum, by frozen waves, found no imaginary mode at its own wavevectors."]}, "run_times": {"this_property": ["Drawing of randomly displaced supercells: 2 s on 4 vCPUs (AMD EPYC).", "r²SCAN single point, 76 runs: from 5 s (40 atoms, 9 k-points) to 25 s (40 atoms, 16 k-points) on 16 vCPUs, summing to 10 min.", "r²SCAN single point, 224 runs: from 15 s (24 atoms, 12 k-points) to 61 s (40 atoms, 2×2×2 k-mesh) on 4 vCPUs (Intel Xeon), summing to 1.9 h.", "r²SCAN DFPT permittivity and Born charges with their ground state (8 atoms, 5×5×5 k-mesh, further k-points of its own for the field's response): 85 s on 16 vCPUs (Intel Xeon).", "phono3py and FourPhonon, phonon Boltzmann transport with three-phonon scattering and randomly sampled four-phonon processes, after a fit of force constants to given forces (8 atoms, 1,331 three-phonon q-points): 11 min on 16 vCPUs (Intel Xeon).", "Together these used 14 vCPU-hours."]}}